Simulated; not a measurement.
{"material": "amorphous SiO₂/largely crystalline HfO₂ with an oxide layer of 75% Rb and 25% Y", "family": "dipole layers between amorphous silica and largely crystalline hafnia", "design": {"dopant": "Rb", "codopant": "Y", "share": 25}, "added_cations_1e14_per_cm2": {"Rb": 5.44, "Y": 1.81}, "method": "Learned potentials made this structure. NEP89 quenched the two films, and PET-MAD relaxed them, and then, with every mass set to 25 u, melted the middle of the stack at 5000 K, held it at 3200 K for 4.5 ps, cooled it to 1400 K in 9 ps and then to 100 K, and relaxed it. r²SCAN at 500 eV (PAW, Γ point, dipole correction) then relaxed it for up to 12 steps, towards 0.12 eV/Å. Atoms tagged 0 stayed where the potentials put them, and those tagged 2 moved as one body. The undoped stacks' and crystalline oxides' values were calculated beforehand in the DFT code, with the same PAW files. A threshold shift is the vacuum step of a blank, which is the same stack with a layer of HfO₂, less this stack's.", "check_against_measurements": "This method missed its check: for six elements, differences between mean shifts were 0.32 V off, where 0.25 was allowed and predicting no change gives 0.44. That supports a large change's direction, and not its size. The other quantities are unchecked. No measured shift was compared for Rb. Measured with Y alone, in other stacks: −0.14 V for 0.1 nm of its oxide, and −0.22 V for 0.7 nm (Zheng et al., IEEE Transactions on Electron Devices, 2022).", "limits": "There is no silicon channel, gate metal or fixed charge, and the layer was put at the interface by hand. The potentials have no explicit long-range electrostatics. PET-MAD's energies favour large dipoles more than r²SCAN's do, so it probably exaggerates differences between layers. The slab's free faces can set its gap. The melt's height is fixed by an assumed volume for each oxide, which the added thickness mostly repeats.", "note": "This is one small glass. Its step scatters from glass to glass by 0.6 to 1.2 V, depending on the layer, so only the mean of many is a prediction. A state's shares are as the DFT code divides it among the atoms, and another division would give other shares.", "zero_of_the_shifts": "The blank only adds HfO₂ to HfO₂, which should shift nothing, yet its vacuum step lies 0.26 ± 0.05 V from that of the stack with no layer, for an unknown cause. So the zero of these shifts is unsure by about that much, and those from the blank were mostly more negative than the measured ones.", "threshold_shift_of_all_cells_V": {"mean": -1.668, "standard_error": 0.107, "cells": 122, "mean_from_the_stack_with_no_layer": -1.406}, "r2SCAN": {"vacuum_step_hafnia_less_silica_eV": 0.056, "slab_gap_eV": 3.906, "highest_filled_state_shares": {"O": 0.95, "Si": 0.0, "Hf": 0.05, "Rb": 0.0, "Y": 0.0}, "lowest_empty_state_shares": {"O": 0.62, "Si": 0.13, "Hf": 0.03, "Rb": 0.19, "Y": 0.02}, "threshold_shift_V": -1.422, "largest_force_left_eV_per_angstrom": 0.078, "dopants": {"Rb": {"effective_coordination_number": 6.47, "oxygen_bond_angstrom": 2.979, "share_of_its_oxygens_on_Si": 0.58, "share_of_its_oxygens_on_Hf": 0.42}, "Y": {"effective_coordination_number": 5.18, "oxygen_bond_angstrom": 2.267, "share_of_its_oxygens_on_Si": 0.3, "share_of_its_oxygens_on_Hf": 0.7}}, "Si_O_Si_bridges": 47, "oxygens_on_one_Si": 3, "O_O_bonds": 0}, "structure_from_the_learned_potentials": {"cell_angstrom": [10.5, 10.5, 30.0], "elements": "O O O O O Si Si O Si Si Si Si O O O O O O Si O O O Si O Si Si O Si Si O O O O O O Si O O O O Si O O O O Si Si Si O O O Si Si Si O O O O O O O Si O O O Si O O Si Si O O Hf O O O Hf Hf O O O O Hf O O Hf O O Hf O Hf O O O Hf O O O O O Hf Hf O O O O O O O Hf O O O O O O O Hf Hf Hf Hf O O O O O Hf O O Hf Hf O O Hf Hf O O Hf Hf O Hf Hf O O Rb O Rb Y Rb Rb Rb O O Rb O O Y O", "tags": "00011101110100101100001110110011101000110001010010101100001001111000111112211211212111211122221112222112222221121112112221112222221211211211122111111111111111", "positions_angstrom": [[0.65, 7.372, 8.953], [7.923, 1.244, 9.182], [8.606, 9.774, 6.169], [1.832, 2.963, 13.626], [2.442, 9.476, 11.536], [7.882, 6.638, 10.35], [7.054, 9.508, 6.611], [6.712, 6.89, 11.469], [8.221, 2.808, 9.518], [6.428, 6.121, 12.904], [3.577, 5.791, 7.544], [3.149, 9.694, 12.955], [9.646, 9.429, 8.476], [1.666, 3.479, 5.617], [8.973, 7.829, 10.476], [0.365, 2.667, 7.715], [0.256, 4.764, 12.321], [3.343, 6.608, 11.342], [6.63, 6.561, 7.347], [2.725, 1.775, 7.238], [2.504, 6.864, 6.944], [7.392, 6.573, 8.791], [1.194, 1.407, 13.53], [0.786, 1.135, 11.98], [5.749, 3.662, 11.357], [6.426, 0.661, 8.919], [5.636, 0.44, 10.295], [9.334, 4.106, 11.789], [10.016, 9.482, 6.908], [9.395, 3.806, 5.844], [9.47, 2.996, 10.554], [8.631, 5.335, 10.96], [4.621, 10.341, 12.631], [0.58, 0.2, 6.725], [5.103, 2.331, 12.01], [1.262, 1.297, 7.728], [8.175, 3.65, 8.157], [7.003, 2.709, 5.918], [6.951, 3.204, 10.434], [4.85, 4.578, 10.384], [0.353, 3.848, 6.568], [1.536, 0.612, 9.157], [5.041, 6.431, 7.635], [3.064, 1.211, 10.904], [3.737, 4.37, 6.798], [3.437, 6.763, 12.951], [5.783, 1.675, 6.227], [3.136, 2.977, 6.233], [8.68, 3.521, 13.119], [4.432, 2.27, 5.5], [0.061, 1.229, 14.628], [7.929, 3.869, 6.57], [3.379, 5.22, 10.469], [1.599, 0.229, 10.778], [6.676, 9.743, 8.184], [6.801, 7.912, 6.442], [5.627, 1.62, 7.861], [6.175, 0.134, 5.785], [4.962, 6.637, 13.429], [0.434, 5.36, 7.185], [0.163, 8.031, 6.492], [10.211, 8.532, 9.666], [0.27, 9.575, 10.733], [6.135, 4.533, 12.642], [2.996, 8.189, 13.612], [0.928, 6.899, 7.398], [2.892, 5.455, 8.975], [7.207, 5.324, 6.46], [4.542, 0.928, 11.382], [1.752, 4.307, 12.713], [2.515, 4.141, 11.308], [2.47, 5.557, 13.561], [8.813, 7.786, 16.652], [1.573, 0.176, 22.487], [10.317, 8.281, 24.497], [6.852, 1.274, 20.885], [6.53, 7.825, 19.229], [3.32, 1.592, 22.971], [6.848, 6.318, 20.777], [10.357, 6.764, 20.832], [6.821, 0.223, 24.442], [8.46, 1.165, 18.671], [10.318, 6.841, 22.974], [1.992, 9.317, 19.308], [3.278, 1.302, 20.727], [8.721, 5.552, 20.238], [5.068, 7.956, 22.684], [8.859, 9.229, 15.335], [0.378, 8.15, 19.282], [10.2, 1.63, 20.804], [5.069, 9.429, 24.072], [8.58, 5.427, 22.488], [3.319, 0.223, 24.444], [8.566, 7.953, 22.686], [6.992, 2.805, 17.87], [1.448, 6.574, 18.667], [6.898, 8.308, 17.244], [6.815, 8.282, 24.5], [5.069, 2.707, 22.68], [6.821, 5.472, 24.443], [5.07, 4.178, 24.071], [1.445, 0.456, 20.23], [10.315, 9.632, 20.531], [10.322, 5.472, 24.447], [3.32, 5.474, 24.445], [3.32, 8.283, 24.498], [8.58, 0.176, 22.488], [1.572, 5.426, 22.488], [10.322, 0.221, 24.445], [6.012, 10.218, 17.052], [10.084, 8.996, 17.634], [8.57, 2.704, 22.685], [3.102, 4.242, 19.717], [4.712, 9.884, 15.789], [3.382, 6.531, 20.927], [1.569, 7.954, 22.687], [6.655, 4.033, 16.401], [1.745, 5.49, 20.314], [3.318, 6.843, 22.973], [6.817, 6.843, 22.974], [1.57, 9.428, 24.073], [7.632, 8.946, 20.372], [5.631, 3.266, 19.586], [0.046, 4.347, 19.889], [5.074, 0.18, 22.487], [10.321, 3.031, 24.495], [8.57, 9.427, 24.073], [6.818, 3.033, 24.496], [1.572, 2.704, 22.684], [1.572, 4.177, 24.072], [8.534, 0.116, 20.454], [3.322, 3.032, 24.497], [5.202, 6.34, 18.799], [4.849, 5.09, 20.258], [6.819, 1.594, 22.972], [8.547, 6.902, 18.731], [8.142, 3.904, 19.222], [8.573, 4.178, 24.072], [5.117, 1.199, 19.927], [5.329, 1.498, 17.912], [9.92, 2.688, 18.973], [10.321, 1.591, 22.971], [5.071, 5.428, 22.486], [0.935, 1.437, 18.48], [4.962, 6.533, 16.187], [9.581, 6.143, 15.872], [8.469, 0.58, 12.364], [8.426, 4.426, 15.212], [10.059, 7.614, 13.244], [2.253, 9.824, 16.649], [4.872, 2.099, 14.807], [7.292, 1.134, 16.304], [5.444, 9.714, 19.037], [1.423, 4.672, 16.741], [2.388, 0.303, 13.894], [9.343, 2.994, 16.958], [9.395, 0.613, 16.425], [7.495, 6.233, 14.065]]}, "structure_after_r2SCAN": {"cell_angstrom": [10.5, 10.5, 30.0], "elements": "O O O O O Si Si O Si Si Si Si O O O O O O Si O O O Si O Si Si O Si Si O O O O O O Si O O O O Si O O O O Si Si Si O O O Si Si Si O O O O O O O Si O O O Si O O Si Si O O Hf O O O Hf Hf O O O O Hf O O Hf O O Hf O Hf O O O Hf O O O O O Hf Hf O O O O O O O Hf O O O O O O O Hf Hf Hf Hf O O O O O Hf O O Hf Hf O O Hf Hf O O Hf Hf O Hf Hf O O Rb O Rb Y Rb Rb Rb O O Rb O O Y O", "tags": "00011101110100101100001110110011101000110001010010101100001001111000111112211211212111211122221112222112222221121112112221112222221211211211122111111111111111", "positions_angstrom": [[0.65, 7.372, 8.953], [7.923, 1.244, 9.182], [8.606, 9.774, 6.169], [1.908, 3.006, 13.57], [2.492, 9.496, 11.526], [7.919, 6.652, 10.329], [7.054, 9.508, 6.611], [6.74, 6.893, 11.423], [8.251, 2.798, 9.514], [6.477, 6.16, 12.872], [3.577, 5.791, 7.544], [3.219, 9.732, 12.937], [9.646, 9.429, 8.476], [1.666, 3.479, 5.617], [8.982, 7.86, 10.46], [0.365, 2.667, 7.715], [0.347, 4.778, 12.213], [3.386, 6.648, 11.29], [6.63, 6.561, 7.347], [2.725, 1.775, 7.238], [2.504, 6.864, 6.944], [7.392, 6.573, 8.791], [1.259, 1.463, 13.449], [0.816, 1.172, 11.92], [5.801, 3.702, 11.341], [6.426, 0.661, 8.919], [5.639, 0.449, 10.28], [9.416, 4.125, 11.7], [10.016, 9.482, 6.908], [9.395, 3.806, 5.844], [9.546, 3.021, 10.469], [8.707, 5.359, 10.892], [4.681, 10.368, 12.589], [0.58, 0.2, 6.725], [5.111, 2.384, 11.972], [1.262, 1.297, 7.728], [8.175, 3.65, 8.157], [7.003, 2.709, 5.918], [7.014, 3.215, 10.455], [4.945, 4.638, 10.337], [0.353, 3.848, 6.568], [1.536, 0.612, 9.157], [5.041, 6.431, 7.635], [3.092, 1.23, 10.866], [3.737, 4.37, 6.798], [3.481, 6.81, 12.899], [5.783, 1.675, 6.227], [3.136, 2.977, 6.233], [8.755, 3.563, 13.027], [4.432, 2.27, 5.5], [0.121, 1.312, 14.524], [7.929, 3.869, 6.57], [3.458, 5.248, 10.446], [1.636, 0.237, 10.77], [6.676, 9.743, 8.184], [6.801, 7.912, 6.442], [5.627, 1.62, 7.861], [6.175, 0.134, 5.785], [5.006, 6.68, 13.36], [0.434, 5.36, 7.185], [0.163, 8.031, 6.492], [10.229, 8.545, 9.667], [0.325, 9.563, 10.724], [6.177, 4.565, 12.635], [3.046, 8.225, 13.586], [0.928, 6.899, 7.398], [2.892, 5.455, 8.975], [7.207, 5.324, 6.46], [4.564, 0.969, 11.366], [1.83, 4.337, 12.655], [2.643, 4.143, 11.288], [2.522, 5.597, 13.505], [8.93, 7.872, 16.401], [1.758, 0.322, 22.207], [10.502, 8.427, 24.217], [7.04, 1.397, 20.604], [6.686, 7.944, 18.977], [3.505, 1.739, 22.69], [7.027, 6.466, 20.515], [10.53, 6.905, 20.546], [7.006, 0.369, 24.162], [8.612, 1.294, 18.411], [10.503, 6.987, 22.693], [2.154, 9.458, 19.048], [3.434, 1.442, 20.461], [8.891, 5.682, 19.979], [5.253, 8.102, 22.403], [8.986, 9.31, 15.076], [0.531, 8.296, 19.02], [10.375, 1.784, 20.53], [5.254, 9.575, 23.792], [8.765, 5.573, 22.207], [3.504, 0.369, 24.163], [8.751, 8.099, 22.405], [7.111, 2.898, 17.723], [1.634, 6.752, 18.386], [7.019, 8.418, 16.985], [7.0, 8.428, 24.22], [5.254, 2.853, 22.4], [7.006, 5.618, 24.162], [5.254, 4.324, 23.79], [1.616, 0.595, 19.97], [10.5, 9.779, 20.273], [10.507, 5.618, 24.167], [3.504, 5.62, 24.165], [3.505, 8.429, 24.218], [8.765, 0.322, 22.207], [1.756, 5.572, 22.208], [10.506, 0.367, 24.165], [6.118, 10.316, 16.805], [10.194, 9.116, 17.376], [8.754, 2.85, 22.405], [3.264, 4.401, 19.407], [4.799, 9.989, 15.556], [3.571, 6.668, 20.641], [1.754, 8.1, 22.406], [6.763, 4.126, 16.26], [1.929, 5.654, 20.033], [3.503, 6.99, 22.692], [7.002, 6.989, 22.693], [1.754, 9.574, 23.792], [7.857, 9.064, 20.054], [5.767, 3.361, 19.355], [0.231, 4.515, 19.554], [5.259, 0.326, 22.207], [10.506, 3.178, 24.214], [8.755, 9.573, 23.792], [7.002, 3.179, 24.216], [1.757, 2.85, 22.403], [1.757, 4.324, 23.792], [8.714, 0.246, 20.194], [3.506, 3.178, 24.216], [5.4, 6.43, 18.55], [5.018, 5.205, 20.014], [7.003, 1.74, 22.691], [8.697, 6.991, 18.442], [8.298, 3.998, 19.043], [8.758, 4.324, 23.792], [5.274, 1.247, 19.72], [5.458, 1.576, 17.703], [10.088, 2.832, 18.725], [10.506, 1.737, 22.69], [5.255, 5.575, 22.206], [1.08, 1.556, 18.2], [4.983, 6.679, 16.057], [9.741, 6.236, 15.652], [8.423, 0.545, 12.651], [8.554, 4.487, 15.1], [10.244, 7.651, 13.118], [2.356, 9.982, 16.466], [4.892, 2.324, 14.803], [7.405, 1.211, 16.056], [5.59, 9.796, 18.816], [1.562, 4.776, 16.541], [2.451, 0.373, 13.819], [9.477, 3.125, 16.734], [9.502, 0.681, 16.286], [7.557, 6.32, 14.003]]}, "run_times": ["melt and quench of 2 cells with the learned potential PET-MAD, 64 runs (158 atoms): 3,027 to 5,849 s each on 4 vCPUs (AMD EPYC).", "r²SCAN relaxation, 123 runs (158 atoms): 144 to 1,060 s each on 16 vCPUs (AMD EPYC, Intel Xeon).", "HSE06 single point, 4 runs (158 atoms): 428 to 952 s each on 16 vCPUs (AMD EPYC, Intel Xeon)."]}